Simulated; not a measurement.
{"formula": "AgInTeSe", "space_group": "Cc", "property": "point defect", "of": {"defect": "N on Se's site"}, "method": {"name": "DD-RSH-CAM supercell at one k-point, with the atoms held where r²SCAN+rVV10 left them after a search in PBEsol, and corrected for its size", "program": "VASP 6.6.1, with our DFT code for the band gap and the permittivities, and pydefect 0.10.1 for the correction", "known_error": "Four deep acceptors' levels were 0.4 to 1.2 eV deeper than measured."}, "notes": ["Those differ slightly, which adds to the error of any difference between the runs, and can by itself fail a check.", "Charges from +1 to −1 were calculated, in a supercell of 48 atoms whose images lie 11.7 Å apart. There, at one mean-value k-point, away from Γ, VASP relaxed nine defect structures with PBEsol, and then, with r²SCAN+rVV10, the best at each charge that the defect held. A relaxation stops, often at its first step in the second functional, once it is predicted to gain under 4 meV more in the first or 8 meV in the second, and that gain is counted. One that runs out of steps may have up to 50 meV left. The size correction (after Kumagai and Oba) uses a static permittivity of 10.3 to 11.2 by axis, from our DFT code's perturbation theory with r²SCAN. That functional gives this crystal a direct gap of only 0.48 eV, so the permittivity is a rough one, from a coarse k-mesh that avoids the points of high symmetry.", "Only the nearest neighbours are listed, so longer bonds may be left out.", "The remaining notes are on the crystal's structure and ground state.", "r²SCAN+rVV10 puts Cu's and Ag's filled d levels too high, so such a compound's gap is typically 0.6 to 1.1 eV too narrow, and can close.", "With spin–orbit coupling a gap in r²SCAN+rVV10 is usually too narrow, so it needn't be nearer the real one than the gap without."], "structure": {"cell": {"a": 8.888, "b": 8.899, "c": 7.527, "beta": 125.23}, "sites": [["Ag", "4a", 0, 0.1396, 0], ["In", "4a", 0.0198, 0.383, 0.4984], ["Te", "4a", 0.135, 0.1214, 0.7482], ["Se", "4a", 0.1362, 0.3796, 0.2495]], "relaxed_in": "r²SCAN+rVV10", "starting_structure": "a calculated one from the Open Quantum Materials Database"}, "values": {"host_band_gap_eV": 1.22, "stable_charges": [0, -1], "transition_levels": [{"charges": "0/-1", "above_valence_band_eV": 0.15, "below_conduction_band_eV": 1.07}]}, "ground_state": {"method": "r²SCAN+rVV10", "program": "our DFT code", "energy_above_hull_meV_per_atom": 7, "magnetic_order": "none"}, "notes_on_the_results": {"notes": ["VASP then ran DD-RSH-CAM on two of the defect's structures and on the perfect cell, with the atoms held. Those are the states that were stable in r²SCAN or might become so, and the hybrid hasn't tested any other charge. The valence-band top is the perfect cell's highest level, moved by r²SCAN's step from its k-point to the true top, and the gap of 1.2 eV is DD-RSH-CAM's by our DFT code. These values leave out spin–orbit coupling, which narrows the ground state's gap by 0.10 eV. DD-RSH-CAM's share of exact exchange falls from 100% at short range to 11% at long range, which is the inverse of the crystal's electronic permittivity, and is half way between at 0.4 Å.", "As the Fermi level rises through the gap, the defect's charge goes from 0 to −1. (0/−1) lies 0.15 eV above the valence-band top and 1.07 eV below the conduction-band bottom. No positive state was found to be stable in the gap.", "Counting from the valence-band top, the study from r²SCAN+rVV10's energies, in HSE06's gap of 0.9 eV, has (0/−1) shallow, about 0.045 eV from the valence-band top by a hydrogen-like model.", "At a charge of −1, it has 2 In at 2.10 Å and 2 Ag at 2.20 Å, where Se had 2 In at 2.61 Å and 2 Ag at 2.64 Å, and lies 0.3 Å off the site. At a charge of 0, with one unpaired electron and 45% of the atoms' spin on one N, it has 2 In at 2.12 Å and 2 Ag at 2.20 Å, where Se had 2 In at 2.61 Å and 2 Ag at 2.64 Å."]}, "run_times": {"this_property": ["Our DFT code, r²SCAN DFPT permittivity and Born charges with their ground state (8 atoms, 180 k-points, further k-points of its own for the field's response): 4.6 min on 16 vCPUs (AMD EPYC).", "Our DFT code, RPA@r²SCAN dielectric matrix at one q-point with its ground state (8 atoms, 2 k-points, 1,014 empty bands, 150 eV screening cutoff): 20 s on 16 vCPUs (Intel Xeon).", "Our DFT code, DD-RSH-CAM single point (8 atoms, 75 k-points): 2.1 min on 16 vCPUs (AMD EPYC).", "Our DFT code, DD-RSH-CAM's screened stand-in single point with band energies (8 atoms, 75 k-points, bands at 1 k-point): 3.1 min on 16 vCPUs (AMD EPYC).", "Our DFT code, r²SCAN single point, 2 runs (8 atoms): 12 s (36 k-points) and 30 s (180 k-points) on 4 vCPUs (AMD EPYC).", "Our DFT code, r²SCAN single point with band energies (8 atoms, 100 k-points, bands at 146 k-points): 18 s on 16 vCPUs (AMD EPYC).", "Our DFT code, r²SCAN single point with band energies (8 atoms, 100 k-points, bands at 5 k-points): 19 s on 4 vCPUs (AMD EPYC).", "Our DFT code, HSE06 single point with band energies (8 atoms, 75 k-points, bands at 1 k-point): 2.7 min on 16 vCPUs (AMD EPYC).", "Our DFT code, HSE06 single point (8 atoms, 75 k-points): 2.3 min on 16 vCPUs (AMD EPYC).", "Our DFT code, r²SCAN single point with band energies (8 atoms, 75 k-points, bands at 4 k-points): 14 s on 4 vCPUs (AMD EPYC).", "Our DFT code, r²SCAN DFPT permittivity and Born charges with their ground state (8 atoms, 32 k-points): 2.3 min on 16 vCPUs (AMD EPYC).", "Our DFT code, r²SCAN DFPT Γ-point phonons with their ground state (8 atoms, 32 k-points): 12 min on 16 vCPUs (AMD EPYC).", "pydefect, finite-size charge corrections, 9 runs: 2 s each on 4 vCPUs (AMD EPYC), summing to 18 s.", "Its runs, timed or not, include those on the perfect crystal, and the semilocal search for the defect's structures."]}}